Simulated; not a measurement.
{"formula": "Cs2TlCa2Cl7", "space_group": "I4/mmm", "property": "relaxed structure and formation energy", "method": {"name": "r²SCAN+rVV10", "program": "our DFT code"}, "notes": ["A learned potential took the relaxation's first steps, and DFT finished it. No distortion of lower symmetry was looked for, except any that an order of spins or orbitals brings, so the crystal may be unstable against one.", "The values with spin–orbit coupling rest on a further run, with no atom moved. All the others leave it out. In our tests on six compounds, our DFT code and VASP differed by 0.01 eV per atom on average in the coupling's effect on the formation energy.", "The hull is built from a list of measured and predicted phases of these elements, in the same method. Most of those were relaxed by a learned potential and then loosely by DFT, which in a few left the potential's cell as it was.", "Without spin–orbit coupling, which lowers free atoms of Tl, Pb, Bi and Po, the cohesive energy is too high.", "A label such as Cl1 counts that element's sites, in the structure's order.", "The formation energy is relative to bcc Cs, hcp Tl, fcc Ca and Cl₂ molecules.", "Our list of phases has no other structure of this formula, so none was compared.", "Without spin–orbit coupling, the gap in r²SCAN+rVV10 of a halide of Tl or Pb is typically about 10% too narrow.", "With spin–orbit coupling a gap in r²SCAN+rVV10 is usually too narrow, so it needn't be nearer the real one than the gap without."], "structure": {"cell": {"a": 5.316, "c": 27.528}, "sites": [["Cs", "4e", 0, 0, 0.1814], ["Tl", "2a", 0, 0, 0], ["Ca", "4e", 0, 0, 0.403], ["Cl", "2b", 0, 0, 0.5], ["Cl", "4e", 0, 0, 0.3053], ["Cl", "8g", 0, 0.5, 0.0917]], "relaxed_in": "r²SCAN+rVV10", "before_relaxation": {"source": "a calculated one from the Alexandria database", "space_group": "I4/mmm", "cell": {"a": 5.422, "c": 28.055}, "sites": [["Cs", "4e", 0, 0, 0.1829], ["Tl", "2a", 0, 0, 0], ["Ca", "4e", 0, 0, 0.4027], ["Cl", "2b", 0, 0, 0.5], ["Cl", "4e", 0, 0, 0.3065], ["Cl", "8g", 0, 0.5, 0.092]]}}, "values": {"formation_energy_eV_per_atom": -2.401, "energy_above_hull_meV_per_atom": 44, "cohesive_energy_eV_per_atom": 3.86, "band_gap_eV": 5.01, "gap_is_direct": false, "least_direct_gap_eV": 5.12, "density_g_per_cm3": 3.41, "volume_Å3_per_atom": 32.41, "magnetic_order": "none", "formation_energy_with_spin_orbit_eV_per_atom": -2.384, "band_gap_with_spin_orbit_eV": 4.49, "least_direct_gap_with_spin_orbit_eV": 4.49, "dimensions_of_bonding": 3, "is_polar": false, "nearest_neighbours_Å": {"Ca–Cl": 2.66, "Cs–Cl": 3.41, "Tl–Cl": 3.67}, "neighbours": {"Cs": "9 Cl (1 at 3.41, 4 at 3.63 and 4 at 3.78 Å)", "Tl": "12 Cl (8 at 3.67 and 4 at 3.76 Å) [TlCl₁₂ cuboctahedron]", "Ca": "6 Cl (4 at 2.66, 1 at 2.67 and 1 at 2.69 Å) [CaCl₆ octahedron, angles 87 to 93°]", "Cl1": "2 Ca at 2.67 Å (180° apart) and 4 Tl at 3.76 Å", "Cl2": "1 Ca at 2.69 Å and 5 Cs (1 at 3.41 and 4 at 3.78 Å)", "Cl3": "2 Ca at 2.66 Å (174° apart), 2 Cs at 3.63 Å and 2 Tl at 3.67 Å"}, "lowest_mixture_of_other_formulas": [{"formula": "CsCaCl3", "space_group": "Pm-3m", "share_of_atoms": 0.833, "formation_energy_eV_per_atom": -2.691, "structure_is_from": "the Materials Project"}, {"formula": "TlCl", "space_group": "Pm-3m", "share_of_atoms": 0.167, "formation_energy_eV_per_atom": -1.214, "structure_is_from": "the Materials Project"}], "energy_above_that_mixture_meV_per_atom": 44}, "notes_on_the_results": {"notes": ["Through its 12 Cl, Tl shares faces with 4 Tl and 8 Ca, and corners with 4 Tl. Through its 6 Cl, Ca shares faces with 4 Tl, and corners with 5 Ca (Ca–Cl–Ca 174 to 180°). That count leaves out Cs.", "No moments survive from a start with parallel spins.", "The band gap is indirect, from the zone-boundary point k = (0.5, 0, 0.5) to the zone-boundary point k = (0, 0, 1). The least direct gap lies at the zone-boundary point k = (0.5, 0, 0.5). Here k is in the reciprocal axes of the conventional cell."], "on_the_method": {"known_error": "On compounds with a large volume per atom in our tests, it missed measured formation enthalpies by 0.06 eV per atom and volumes by 1.7% on average. Its competing phases and elements may have used any of our builds. Put on one zero, their energies agreed within 0.13 meV per atom in nine of ten, but about one magnetic run in fifty ended in another state."}}, "run_times": {"relaxation_and_ground_state": ["The learned potential PET-MAD, first guess at the structure, which DFT may not use (12 atoms): 9 s on 4 vCPUs (AMD EPYC).", "Our DFT code, r²SCAN+rVV10 single point, 2 runs (12 atoms, 25 k-points): 9 s (spin-polarised) and 10 s on 4 vCPUs (Intel Xeon).", "Our DFT code, r²SCAN+rVV10 relaxation (12 atoms, 25 k-points, 6 steps): 16 s on 4 vCPUs (Intel Xeon).", "Our DFT code, r²SCAN+rVV10 relaxation (12 atoms, 100 k-points, 2 steps): 10 s on 16 vCPUs (Intel Xeon).", "Our DFT code, r²SCAN+rVV10 single point with band energies, 2 runs (12 atoms, 25 k-points): 11 s (bands at 20 k-points) and 13 s (bands at 30 k-points) on 4 vCPUs.", "Our DFT code, r²SCAN+rVV10+SOC single point with band energies, 2 runs (12 atoms, 25 k-points): 8 s (bands at 7 k-points) and 11 s (with a search for the band edges over many further k-points) on 16 vCPUs (Intel Xeon).", "Together these used 12 vCPU-minutes."]}}